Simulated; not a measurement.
{"material": "amorphous Al₃₈B₃₇Si₂₅ oxide", "nominal_atomic_percent": {"Al": 14.48, "B": 14.1, "O": 61.9, "Si": 9.52}, "how_its_cells_were_made": "The learned potential PET-MAD-S 1.6 cooled 6 melts of about 98 atoms (starting temperature 4200 to 4500 K) at 110 to 120 K/ps, with its pressure corrected to DFT's, to 45% of their starting temperature, and then to 300 K in a few ps. VASP, in r²SCAN+rVV10 without spin, then relaxed each glass's atoms and volume at 0 K. Springs kept the hot anions from pairing. So fast a quench leaves more disorder than a real glass has, and the composition may really crystallise or unmix.", "cell": "Number 2 of 6. One cell's values scatter about the glass's.", "atoms_in_the_cell": {"Al": 14, "B": 14, "O": 62, "Si": 10}, "structure": {"method": "A learned potential's quench, last relaxed in r²SCAN+rVV10 by our DFT code.", "cubic_cell_side_angstrom": 10.656, "positions_angstrom": {"Al": [[3.82, 10.56, 0.98], [8.72, 3.1, 5.96], [1.22, 8.61, 0.98], [3.68, 4.83, 6.49], [4.88, 10.17, 6.28], [1.26, 4.95, 1.23], [7.81, 6.58, 10.27], [3.44, 2.38, 5.61], [9.06, 0.44, 5.4], [3.95, 8.74, 3.88], [5.26, 7.43, 7.65], [1.59, 3.32, 8.17], [1.86, 9.19, 6.3], [9.05, 8.56, 1.06]], "B": [[8.37, 2.64, 0.35], [2.77, 8.35, 8.74], [6.85, 8.5, 3.44], [2.34, 6.61, 2.72], [0.74, 1.34, 6.33], [2.64, 2.44, 0.15], [1.97, 4.45, 4.08], [10.56, 9.79, 3.32], [1.51, 2.54, 2.42], [8.27, 4.67, 3.81], [7.18, 2.85, 2.64], [2.62, 6.07, 9.95], [4.75, 2.14, 7.66], [9.31, 5.77, 1.94]], "O": [[7.65, 8.55, 10.51], [5.84, 0.01, 4.91], [2.96, 7.39, 3.56], [8.36, 1.42, 8.36], [2.27, 7.31, 9.46], [3.5, 1.57, 0.69], [9.05, 6.8, 1.01], [6.01, 8.79, 6.71], [7.4, 8.86, 2.17], [7.78, 1.71, 5.21], [7.68, 8.36, 4.48], [4.32, 0.93, 7.15], [6.6, 5.64, 0.48], [5.83, 2.26, 8.46], [10.23, 5.86, 6.87], [3.54, 10.16, 2.79], [10.09, 1.81, 6.03], [1.53, 7.5, 6.23], [7.66, 3.27, 10.01], [7.79, 3.68, 7.3], [2.0, 4.97, 7.27], [2.34, 5.21, 2.76], [9.05, 4.32, 4.82], [8.08, 2.87, 1.63], [3.49, 9.31, 5.54], [6.09, 6.89, 9.1], [1.59, 7.0, 1.61], [1.09, 5.32, 4.79], [10.61, 2.86, 8.57], [1.79, 3.15, 1.17], [9.58, 10.47, 3.88], [3.11, 4.09, 4.95], [5.17, 2.52, 5.17], [3.99, 8.53, 8.24], [1.62, 5.23, 10.21], [2.51, 9.56, 0.44], [1.76, 9.24, 8.28], [1.22, 9.72, 3.81], [4.64, 6.18, 6.69], [8.42, 9.9, 6.43], [10.54, 0.18, 8.92], [8.89, 6.16, 9.04], [10.55, 8.72, 10.43], [2.52, 2.74, 9.52], [7.14, 3.91, 3.51], [5.53, 10.28, 0.69], [5.18, 7.78, 0.74], [10.26, 4.88, 1.69], [0.86, 10.65, 6.24], [10.41, 9.09, 2.12], [3.93, 5.73, 10.24], [9.43, 1.8, 0.05], [2.82, 1.14, 4.62], [3.99, 3.24, 7.26], [1.41, 1.17, 2.39], [10.03, 8.3, 7.93], [5.54, 8.3, 3.48], [1.73, 2.23, 6.68], [6.46, 1.72, 2.94], [1.36, 3.23, 3.55], [7.98, 7.25, 6.8], [8.5, 5.78, 3.03]], "Si": [[9.8, 1.6, 9.13], [6.24, 1.53, 4.55], [0.18, 9.27, 8.9], [2.25, 0.29, 3.45], [1.05, 5.97, 6.25], [7.37, 2.72, 8.5], [7.55, 8.62, 6.08], [9.28, 6.86, 7.69], [6.32, 8.93, 0.83], [5.35, 6.42, 10.5]]}}, "density": {"method": "The volume that VASP's r²SCAN+rVV10 gave after the learned potential's quench.", "known_error": "It was 4% from the measured density (root mean square) in 45 oxide glasses and dense films.", "g_per_cm3": 2.47}, "thermal_conductivity": {"method": "Calculated by the harmonic theory of Allen and Feldman, in r²SCAN+rVV10 without spin, by our plane-wave PAW DFT code. That relaxed the cell's atoms again at its volume, to 0.003 eV/Å, and found its force constants by perturbation theory, at 500 eV and Γ. They were interpolated to 4×4×4 wavevectors, with the long-ranged forces of the Born charges. A mode's diffusivity sums its couplings to the others by the heat flux, and we gave that sum's delta function a Gaussian's standard deviation of 1.7 meV, which is four spacings of the lower half of the modes. The modes have Bose–Einstein statistics, and the structure is frozen at every temperature. Anharmonicity, the long free paths of sound waves, any electrons' heat and a film's interfaces are left out.", "known_error": "It usually reads low, and it failed its check on films. For about 55 bulk oxide glasses at room temperature, it gave a median 0.8 of the measured value, and 0.65 to 1.1 for eight in ten. About a quarter of those were measured as diffusivities, which we multiplied by our own heat capacities. For 19 oxide and nitride films the median was 0.8 too, but that range was 0.5 to 1.6, and it predicted the changes between one laboratory's films no better than assuming none. In–Zn and In–Ga–Zn oxides read 0.45 to 0.75, and no oxide of Hf or Zr could be checked. Other temperatures are nearly unchecked, and the cold values can be much lower still, as Si₃N₄'s was at 100 K.", "at_300_k_w_per_m_k": 0.851, "along_x_y_and_z_at_300_k_w_per_m_k": [0.925, 0.828, 0.801], "by_temperature_w_per_m_k": {"100 K": 0.397, "150 K": 0.567, "200 K": 0.691, "250 K": 0.782, "300 K": 0.851, "400 K": 0.945, "500 K": 1.0, "600 K": 1.04}}, "dielectric_response": {"method": "Perturbation theory in r²SCAN+rVV10 by our DFT code, on a shifted 2×2×2 mesh, with the ions' part from the harmonic modes at Γ. One soft mode can dominate that part in a cell.", "known_error": "These weren't themselves checked against measurements. In 356 oxide cells both constants were a median 2% above those of a method in VASP, whose static constant erred by about 25% against measured oxides. That one was 1.6 to 1.8 times too high for five of nine films with much La or Zr, and only 0.4 to 0.6 of the four highest measured constants, those of Nb₂O₅, SrTa₂O₆, LaLuO₃ and a bismuth borate.", "electronic_dielectric_constant": 2.41, "static_dielectric_constant": 5.59, "mean_born_charges_e": {"Al": 2.8, "B": 2.26, "O": -1.65, "Si": 3.14}}, "run_times": ["r²SCAN+rVV10 relaxation, perturbation theory with a field and Allen–Feldman sums in our DFT code (100 atoms): 380 s on 16 vCPUs (AMD EPYC)."]}